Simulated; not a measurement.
{"formula": "Cs2PdH4", "space_group": "P4_2/mnm", "property": "electric field gradients and quadrupole couplings", "method": {"name": "r²SCAN+rVV10", "program": "dft", "known_error": "In our tests on 74 crystals, 83 quadrupole couplings of various elements lay typically 10% from the measured ones, and within 25% four times in five, though small ones can be far off."}, "notes": ["The gradients are for atoms at rest. Vzz is the tensor's principal value of largest size. A coupling is the size of eQVzz/h, for the isotope's tabulated quadrupole moment Q (Stone, IAEA, INDC(NDS)-0833, 2021). A site's number counts its element's sites in the structure's order.", "Our tests had no ²H.", "The remaining notes are on the crystal's structure and ground state.", "The gap in r²SCAN+rVV10 is typically 20 to 30% too narrow, by our tests."], "structure": {"cell": {"a": 6.137, "c": 8.741}, "sites": [["Cs", "4d", 0, 0.5, 0.25], ["Pd", "2a", 0, 0, 0], ["H", "4e", 0, 0, 0.1885], ["H", "4f", 0.19, 0.19, 0]], "relaxed_in": "r²SCAN+rVV10", "starting_structure": "a calculated one from the Materials Project"}, "values": {"sites": {"Cs": {"Vzz_1e21_V_per_m2": 4.26, "asymmetry": 0.0, "Vzz_axis": "along c", "isotope": "133Cs", "quadrupole_coupling_size_MHz": 0.353, "highest_NQR_line_MHz": 0.076}, "Pd": {"Vzz_1e21_V_per_m2": null}, "H1": {"Vzz_1e21_V_per_m2": 0.98, "asymmetry": 0.05, "isotope": "2H", "quadrupole_coupling_size_MHz": 0.068, "highest_NQR_line_MHz": 0.052}, "H2": {"Vzz_1e21_V_per_m2": 0.98, "asymmetry": 0.06, "isotope": "2H", "quadrupole_coupling_size_MHz": 0.067, "highest_NQR_line_MHz": 0.052}}}, "ground_state": {"method": "r²SCAN+rVV10", "program": "dft", "energy_above_hull_meV_per_atom": 0, "magnetic_order": "none"}, "notes_on_the_results": {"notes": ["In 10²¹ V/m², Vzz comes out as +21.8 (asymmetry 0.05) at Pd. That isn't given as a value, since it's what is left of large parts that cancel, on which our codes have disagreed."]}, "run_times": {"this_property": ["r²SCAN+rVV10 single point with electric field gradients (14 atoms, 108 k-points): 14 s on 4 vCPUs (AMD EPYC)."]}}